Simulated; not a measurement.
{"formula": "NaCaBeF5", "space_group": "C2/c", "property": "effective masses", "method": {"name": "r²SCAN without spin–orbit coupling or phonons, as the bare bands' conductivity masses, averaged over each edge's carriers at 300 K", "program": "The DFT code and BoltzTraP2 26.3.1", "known_error": "We have no test on bands as narrow as its holes', whose masses depend strongly on the functional, and whose real carriers often hop as small polarons, while in our tests the electrons' masses of 12 semiconductors were 8% off HSE06's."}, "notes": ["A carrier's mass is the harmonic mean over directions.", "The distance to the next band is the least at one k-point, among the states within 0.1 eV of the edge.", "A density-of-states mass gives the effective density of states at 300 K, and can lie under the conductivity mass where a band isn't parabolic.", "The remaining notes are on the crystal's structure and ground state.", "The gap of a halide in r²SCAN is typically 25 to 35% too narrow, by our tests."], "values": {"electron_mass_mₑ": 0.63, "electron_masses_by_direction_mₑ": {"at 2° from [101]": 0.62, "across that direction": 0.63}, "electron_density_of_states_mass_mₑ": 0.62, "effective_density_of_conduction_states_at_300_K_per_cm3": 1.2e+19, "conduction_bottom_at": "Γ", "distance_to_the_next_conduction_band_eV": 2.14, "hole_mass_mₑ": 14, "hole_masses_by_direction_mₑ": {"at 3° from a": 6.5, "along b": 28, "at 3° from the normal to the ab plane": 44}, "hole_density_of_states_mass_mₑ": 12, "effective_density_of_valence_states_at_300_K_per_cm3": 1e+21, "valence_top_at": "Γ", "distance_to_the_next_valence_band_eV": 0.0}, "structure": {"cell": {"a": 6.689, "b": 8.897, "c": 7.789, "beta": 110.99}, "sites": [["Na", "4e", 0, 0.3508, 0.25], ["Ca", "4a", 0, 0, 0], ["Be", "4e", 0, 0.6827, 0.25], ["F", "4e", 0, 0.1074, 0.25], ["F", "8f", 0.1266, 0.2127, 0.6641], ["F", "8f", 0.1502, 0.4241, 0.9001]], "relaxed_in": "r²SCAN", "starting_structure": "a calculated one from the Alexandria database"}, "ground_state": {"method": "r²SCAN", "program": "dft", "energy_above_hull_meV_per_atom": 63, "magnetic_order": "none"}, "run_times": {"this_property": ["r²SCAN single point with band energies, 5 runs (16 atoms, 45 k-points): from 11 s (bands at 70 k-points) to 48 s (bands at 320 k-points) on 16 vCPUs (Intel Xeon), summing to 1.7 min.", "BoltzTraP2, band interpolation and Boltzmann transport (16 atoms, 6 bands, 255 irreducible k-points): 5 s on 4 vCPUs (AMD EPYC).", "Together these used 28 vCPU-minutes."]}}